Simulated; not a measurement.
{"formula": "Cu3Fe4(PO4)6", "space_group": "P-1", "property": "orbital make-up of the electronic states", "method": {"name": "r²SCAN+U (U = 3 eV on Cu and 2.5 eV on Fe), with Löwdin's projections of the states", "program": "our DFT code", "known_error": "In our tests on eleven compounds of Cr to Ni, VASP's U, which acts on other orbitals than our DFT code's, gave the d states 1 to 9 points more of the valence edge, in one made the lowest empty state another band's, and moved the d states' centre up by up to 0.4 eV and the anion's p down by up to 0.6 in the five where those were compared, while another choice of orbitals often changes a share by 10 to 60% of itself."}, "notes": ["Our DFT code projects the states on free atoms' orbitals, made orthogonal by Löwdin's method, and our own script averages over energy, so counts and shares are approximate.", "A shell's centre is the mean energy of the middle 80% of its filled states, over all its element's atoms, and its marks are the means around their 10% and 90% points. Its count includes its share of the bonds, so a formally empty shell has one too.", "What a shell has below the lowest energy that is counted, as in the 2s bands of N, O and F, is left out, so its count can be short.", "Energies are from the valence-band top, and states are counted down to −12 eV. A shell may have gaps between its marks, so its centre is a mean and needn't be a level. Weight in a distant band can pull a mark far out, and the centre too.", "The U lowers the filled states of the shell that it acts on and raises the empty ones, so these figures depend on its size.", "The shares of the highest filled and the lowest empty state are means over any states that are degenerate with them. Those within 0.3 eV can differ, since a flatter band nearby can outweigh that state.", "The rest of the states lies in shells that aren't named, such as most elements' outer s, or in no orbital, as between the atoms. Most metals' empty p shells aren't projected on, so their neighbours' counts and shares take in part of that weight.", "The remaining notes are on the crystal's structure and ground state.", "In our tests on ten oxides and oxychlorides of divalent Cu, the gap in r²SCAN with a U missed measured ones by 0.4 eV on average, and was from 1.0 too narrow to 0.4 too wide.", "r²SCAN+U can choose the wrong magnetic order, or give one to a crystal that really has none.", "Where Cu is beyond divalent, the gap and the moments can be false: r²SCAN with a U gave both to LaCuO₃, whose films are paramagnetic metals (Wang et al., arXiv:2504.07369, 2025)."], "caution": "The crystal's structure or ground state is in some doubt; see the notes after the results.", "structure": {"cell": {"a": 6.271, "b": 7.88, "c": 9.345, "alpha": 105.6, "beta": 107.06, "gamma": 100.91}, "sites": [["Cu", "1a", 0, 0, 0], ["Cu", "2i", 0.2608, 0.8006, 0.2682], ["Fe", "2i", 0.0463, 0.7206, 0.5225], ["Fe", "2i", 0.3878, 0.4481, 0.118], ["P", "2i", 0.0935, 0.6002, 0.8341], ["P", "2i", 0.2322, 0.1469, 0.7728], ["P", "2i", 0.4044, 0.2285, 0.3765], ["O", "2i", 0.0215, 0.1966, 0.6725], ["O", "2i", 0.0686, 0.5552, 0.6567], ["O", "2i", 0.1221, 0.5289, 0.1592], ["O", "2i", 0.1146, 0.7967, 0.92], ["O", "2i", 0.2063, 0.9461, 0.7031], ["O", "2i", 0.2298, 0.1947, 0.9456], ["O", "2i", 0.2502, 0.2745, 0.471], ["O", "2i", 0.2911, 0.0359, 0.2468], ["O", "2i", 0.3096, 0.5432, 0.9163], ["O", "2i", 0.3585, 0.753, 0.5009], ["O", "2i", 0.4413, 0.3637, 0.2887], ["O", "2i", 0.4631, 0.2636, 0.7753]], "relaxed_in": "r²SCAN+U (U = 3 eV on Cu and 2.5 eV on Fe)", "starting_structure": "a calculated one from the Open Quantum Materials Database"}, "values": {"filled_shells": {"Cu 3d": {"electrons_per_atom": 9.2, "centre_eV": -3.33, "lower_mark_eV": -5.6, "upper_mark_eV": -1.4}, "Fe 3d": {"electrons_per_atom": 5.6, "centre_eV": -5.89, "lower_mark_eV": -7.8, "upper_mark_eV": -2.0}, "P 3p": {"electrons_per_atom": 1.0, "centre_eV": -5.41, "lower_mark_eV": -7.3, "upper_mark_eV": -2.3}, "O 2p": {"electrons_per_atom": 5.1, "centre_eV": -3.2, "lower_mark_eV": -7.1, "upper_mark_eV": -0.7}}, "shares_within_0.3_eV_of_the_valence_band_top_percent": {"O 2p": 86, "Cu 3d": 7, "Fe 3d": 5, "the rest": 2}, "shares_within_0.3_eV_of_the_conduction_band_bottom_percent": {"Cu 3d": 73, "O 2p": 16, "Fe 3d": 3, "P 3p": 1, "the rest": 6}, "shares_of_the_highest_filled_state_percent": {"O 2p": 81, "Cu 3d": 9, "Fe 3d": 7, "the rest": 2}, "shares_of_the_lowest_empty_state_percent": {"Cu 3d": 76, "O 2p": 15, "Fe 3d": 1, "P 3p": 1, "the rest": 7}}, "ground_state": {"method": "r²SCAN+U", "program": "our DFT code", "energy_above_hull_meV_per_atom": 0, "magnetic_order": "antiferromagnetic"}, "notes_on_the_results": {"notes": ["The remaining notes are on the crystal's structure and ground state.", "The electrons with a U may settle in several states, and this is the lowest that a search found in this cell."]}, "run_times": {"this_property": ["Our DFT code, r²SCAN+U single point with density of states (74 atoms, 36 k-points, 280-point k-mesh for the density of states, spin-polarised): 21 min on 16 vCPUs (AMD EPYC)."]}}